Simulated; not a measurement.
{"formula": "Cu2MgSnTe4", "space_group": "I-42m", "property": "second-order optical susceptibility", "method": {"name": "r²SCAN perturbation theory to third order, for the electrons at low frequency with the ions held, on the structure from r²SCAN+rVV10", "program": "The DFT code, with our own scripts for the figures over directions", "known_error": "The error of these figures isn't known, since our tests against measurement counted no such run."}, "notes": ["The response has local fields but no excitons, and keeps r²SCAN's own gap, which is about 0.4 eV on its k-mesh, though a mesh can miss the band edges.", "Copper's filled 3d levels lie too high in r²SCAN, which often makes the gap far too narrow, so the electrons' response may be several times too large.", "A direction in square brackets is a lattice vector's.", "If spin–orbit coupling, which this response leaves out, makes the real gap narrower than r²SCAN's is without it, the electrons' response is probably larger, and if it closes or inverts the gap these values don't hold.", "The remaining notes are on the crystal's structure and ground state.", "The ground state's two gaps alone don't show whether spin–orbit coupling has inverted the bands.", "r²SCAN+rVV10 puts Cu's and Ag's filled d levels too high, so such a compound's gap is typically 0.6 to 1.1 eV too narrow, and can close.", "With spin–orbit coupling a gap in r²SCAN+rVV10 is usually too narrow, unless the bands are inverted, so it needn't be nearer the real one than the gap without."], "caution": "Some of these results are doubtful; see the notes after them.", "values": {"powder_d_pm_per_V": null, "largest_d_with_pump_and_harmonic_polarised_alike_pm_per_V": null}, "structure": {"cell": {"a": 6.197, "c": 12.299}, "sites": [["Cu", "4d", 0, 0.5, 0.25], ["Mg", "2a", 0, 0, 0], ["Sn", "2b", 0, 0, 0.5], ["Te", "8i", 0.2497, 0.2497, 0.1405]], "relaxed_in": "r²SCAN+rVV10", "starting_structure": "a calculated one from the Open Quantum Materials Database"}, "ground_state": {"method": "r²SCAN+rVV10", "program": "dft", "energy_above_hull_meV_per_atom": 28, "magnetic_order": "none"}, "notes_on_the_results": {"notes": ["This run failed a check, so its figures are only in these notes, as calculated, and aren't given as values. In r²SCAN+rVV10 the least direct gap is only 0.40 eV, under our limit of 0.7 eV, below which a response of third order depends strongly on the gap, and may not be converged.", "d = χ⁽²⁾/2 in pm/V, with x, y and z along a, b and c: d₁₄ = +544, and symmetry gives the rest.", "Kurtz and Perry's root mean square over orientations, as for a powder, is 460 pm/V. With the pump and its harmonic polarised alike, d reaches 628 pm/V, along [221].", "The electrons' refractive index at low frequency is 3.336 for light polarised across c and 3.609 along it. Miller's ratio, the powder's d over the cube of the mean susceptibility of 10.8, is 0.369 pm/V. The run bounds its own numerical error at 0.09 pm/V in an entry of d."]}, "run_times": {"this_property": ["r²SCAN DFPT Raman tensors and χ⁽²⁾ with their ground state (8 atoms, 4×4×4 k-mesh, 9×9×9 k-mesh for the density and further k-points of its own for the field's response): 13 min on 16 vCPUs (AMD EPYC)."]}}